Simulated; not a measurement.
{"formula": "InVO4", "space_group": "Cmcm", "property": "the gap in a hybrid that is tuned to an exact condition in this crystal", "method": {"name": "an optimally tuned hybrid, starting from the crystal as relaxed in r²SCAN", "program": "Our DFT code; Quantum ESPRESSO 7.5 and the patched development version 8.0dev_s227 for the tuning; Wannier90 4.0.3", "run_in": "an optimally tuned hybrid with spin–orbit coupling", "in_general": "It is a PBE-based variant of Wing et al.'s hybrid (arXiv:2012.03278). Exact exchange has a share 1/ε∞ at long range. At short range it is tuned until removing an electron from a valence Wannier function costs its level's depth. Elements beyond Ni bring spin–orbit coupling. On 16 simple solids' measured cells, ours missed measured gaps by 0.13 eV on average, 0.4 at worst, allowing for omitted zero-point motion. Quantum ESPRESSO gives the energies, Wannier90 the function, pydefect the images' term and our DFT code the bands. Our own scripts find the share and the function's level and spread, and take spin–orbit coupling and off-mesh edges from a simpler hybrid.", "caveats": ["With r²SCAN's permittivity in place of a hybrid's, this version's gaps lay 0.1 eV under the published method's on average in 16 solids, and 0.3 eV under at most."]}, "notes": ["The crystal as relaxed in r²SCAN was calculated, with no atom moved, in a hybrid based on PBE whose share of exact exchange changes smoothly with the distance between electrons, from one value to another, and is half-way at 1.3 Å. That distance, set by a range parameter of 0.2 per bohr, is held fixed. Quantum ESPRESSO and Wannier90 tuned the share, and our DFT code gave the bands.", "The share at short range was tuned on a Wannier function of the topmost isolated valence bands (12 per formula unit), the one whose mean level was highest in a first trial. Its centre is at O, and its spread is 1.05 Å²."], "structure": {"cell": {"a": 5.745, "b": 8.523, "c": 6.645}, "sites": [["In", "4a", 0, 0, 0], ["V", "4c", 0, 0.3599, 0.25], ["O", "8f", 0, 0.248, 0.0458], ["O", "8g", 0.2431, 0.9752, 0.25]], "relaxed_in": "r²SCAN", "starting_structure": "a measured one from the Crystallography Open Database"}, "values": {"band_gap_by_the_optimally_tuned_hybrid_in_eV": 5.34, "excess_of_the_least_direct_gap_over_the_band_gap_by_the_optimally_tuned_hybrid_in_eV": 0, "tuned_share_of_exact_exchange_at_short_range_in_%": 21.3, "spread_of_the_Wannier_function_that_it's_tuned_on_in_Å²": 1.05}, "notes_on_the_results": {"notes": ["At long range the share is 25.9%, the inverse of the electronic permittivity, which by perturbation theory in r²SCAN is 3.86, the mean of the principal values 3.75, 3.80 and 4.04.", "In exact theory, taking an electron out of the highest filled level costs just that level's depth. A solid's bands are too spread out to show whether a hybrid obeys this, so it is asked of the function. In a cell of 36 atoms, with 0.68 eV added for the hole's periodic images, taking the electron out cost 0.01 eV more than the depth at a share of 21%, and 0.38 eV less than the depth at a share of 30%. A straight line through those gives the tuned share, 21.3%. An error of a tenth in the images' term would move that by 1.6 points.", "Band gap in the tuned hybrid, with spin–orbit coupling: 5.34 eV, direct, at the zone-boundary point k = (0, 1, 0). Without the coupling the band gap is the same. Here k is in the reciprocal axes of the conventional cell."]}, "run_times": {"this_calculation": ["Our DFT code, r²SCAN DFPT permittivity and Born charges with their ground state (12 atoms, 60 k-points): 39 s on 16 vCPUs (AMD EPYC).", "pydefect, image-charge correction: 2 s on 4 vCPUs (Intel Xeon).", "Our DFT code, PBE-based global hybrid single point with band energies (12 atoms, 45 k-points, bands at 5 k-points): 37 s on 16 vCPUs (Intel Xeon).", "Our DFT code, range-separated hybrid single point (12 atoms, 45 k-points): 25 s on 16 vCPUs (Intel Xeon).", "Our DFT code, r²SCAN+SOC single point with band energies (12 atoms, 45 k-points, with a search for the band edges over many further k-points): 67 s on 16 vCPUs (AMD EPYC).", "Our DFT code, PBE-based global hybrid+SOC single point with band energies (12 atoms, 45 k-points, bands at 1 k-point): 3.2 min on 16 vCPUs (Intel Xeon)."]}}